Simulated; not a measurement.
{"fragment": "CHNH", "formula": "CH2N", "face": "C49-TiSi₂(021)", "about": "Part of a network of reactions for the thermal atomic layer deposition of TiSi2 on itself. The slab was cut from the crystal at rev-vdW-DF2's lattice (a = 3.537, b = 13.585, c = 3.572 Å), and is 8.6 Å thick, with its lowest 56% of atoms held and Si outermost. In rev-vdW-DF2 it had the lowest surface energy, by only 0.1%, of 34 endings of 9 low-index faces that aren't polar, each in its smallest cell, at chemical potentials midway between those of the film's equilibria with its two neighbouring solids. In rev-vdW-DF2's tests of this slab with Cl, CO and an adatom, a finer k-mesh than the energies' moved an energy of adsorption by up to 0.010 eV (0.7%), a wider cell (where the site was the same) by 0.01 eV (0.8%), and more held layers by 0.04 eV (3.3%), where the percentages are of those energies' mean size. By rev-vdW-DF2's static energies this ending would take up more Si even at the film's Si-poor limit, so a lone fragment here binds to a face that would probably be partly covered. The solid TiSi2 of a cycle's reactions is the usual form, against which this one's static energy is -0.015 eV an atom in rev-vdW-DF2. The film is taken to be this form of the crystal, though it may grow in another, or be amorphous.", "method": "Plane-wave PAW DFT. rev-vdW-DF2 made the structures and vibrations, from starts that learned potentials proposed, and r²SCAN+rVV10, optB88-vdW and RPBE are single points on those structures. optB88-vdW is close kin to rev-vdW-DF2, so their agreement shows little, and RPBE has no dispersion, so it binds large fragments too weakly. A star marks what is adsorbed. Each fragment is alone in its cell on a clean face, where a film that grows is crowded and rough. Energies are electronic, with no zero-point energy unless they say so. The slab is Ti30Si60, with its lowest 50 atoms held, in a cell of 1.36 nm² by 25 Å, with a dipole correction. Its k-mesh is 2×2 shifted for structures and 3×3 for energies, which are extrapolated from a Gaussian smearing of 0.2 eV. Each energy had a search for lower electronic states. rev-vdW-DF2's also tested for a magnet, and the other methods have spin only where it found one. Free molecules and solids were relaxed in rev-vdW-DF2 too, in cells and meshes of their own, and each method has one cutoff for them and the slab. Atoms count as bonded within 1.22 times the sum of their covalent radii plus 0.1 Å, and hollows of different stacking aren't told apart. Wavenumbers are with the slab held still, so by the reduced mass the stretch of a bond to one of its atoms is too low, by up to about half where that atom is much the lighter.", "search": "The learned potential PET-MAD relaxed 40 starts, which were made by docking it at random sites. It then tried 16 changes to the lowest. Another learned potential relaxed 96 more starts. DFT relaxed 5 of the proposed structures.", "known_errors": ["Against 9 binding energies of H, O and small molecules on Ru, Rh and Ir, derived from measurements, the mean absolute error was 0.33 eV (29% of the mean size) in rev-vdW-DF2, 0.49 (43%) in r²SCAN+rVV10, 0.33 (29%) in optB88-vdW and 0.29 (25%) in RPBE. In rev-vdW-DF2, all of them were too strong. RPBE's error is mostly that of NH₃ and two alkanes, which it binds too weakly or not at all. In rev-vdW-DF2, 7 differences between them of over 0.2 eV (0.61 on average) were 25% off, and 100% had the right sign. So rev-vdW-DF2 missed our pass mark (0.2 eV and 25%, with differences under 50% off and 85% right in sign). Trends between faces are barely tested. No measured case had a halogen, a precursor or a large ligand, or was on Mo or a compound.", "A random 75 early fragments were searched again, about three times as hard and from another seed. In rev-vdW-DF2 that found a state over 0.1 eV lower (3% of a mean formation energy) in 6 of them, by at most 0.8 eV. The larger ones among them had had about 50 to 65 starts on PET-MAD, where later ones have 112."], "formation_energy_eV": {"reaction": "CH4(g) + NH3(g) → CHNH* + 2.5 H2(g)", "rev-vdW-DF2": 1.02, "r²SCAN+rVV10": 1.21, "optB88-vdW": 0.98, "RPBE": 1.74, "range": "0.76 eV, 61% of their mean size (0.23 eV without RPBE)", "signs": "agree"}, "in_rev-vdW-DF2": {"bonded": "C to 1 Si; N to 1 Ti", "bonds_to_the_slab_Å": {"C1–Si(s)": [1.87], "N3–Ti(s)": [2.14]}, "own_bonds_Å": {"C1–H2": 1.1, "C1–N3": 1.3, "N3–H4": 1.03}, "bader_charge_e": -0.82, "bader_charges_e": {"C1": -0.04, "H2": 0.05, "N3": -1.2, "H4": 0.36}, "work_function_eV": {"clean": 4.95, "with_it": 4.49}, "d_band_centre_of_the_bonded_atoms_when_clean_eV": 1.01, "largest_move_of_a_slab_atom_Å": 0.41, "poses_and_their_eV_above_it_on_the_structures_mesh": [["C to 1 Si; N to 1 Ti", 0.0], ["C to 1 Si and 1 Ti; N to 1 Si and 1 Ti", 0.09], ["C to 1 Si and 2 Ti; N to 1 Si and 1 Ti", 0.17], ["C to 2 Si and 1 Ti; N to 1 Si and 1 Ti", 0.27], ["C to 1 Si and 1 Ti; N to 1 Si and 1 Ti", 0.31]], "structure_Å": "C1 0.00 0.00 1.23; H2 -0.30 -0.34 2.24; N3 0.84 0.97 1.07; H4 1.22 1.41 1.93; Si(s) -0.61 -0.70 -0.39; Ti(s) 1.35 1.55 -0.92"}, "run_times": ["a search for a fragment's poses with the learned potential PET-MAD (94 atoms): 176 s on 16 vCPUs (Intel Xeon).", "relaxations with a learned potential, and not DFT (94 atoms): 13 s on one shared H100.", "rev-vdW-DF2 relaxation of a slab, 6 runs (90 to 94 atoms): 52 to 276 s each on 16 vCPUs (AMD EPYC, Intel Xeon).", "rev-vdW-DF2 single point on a slab, with a search for lower electronic states, 4 runs (90 to 94 atoms): 31 to 284 s each on 16 vCPUs (AMD EPYC, Intel Xeon).", "r²SCAN+rVV10 single point on a slab, with a search for lower electronic states, 2 runs (90 to 94 atoms): 119 to 254 s each on 16 vCPUs (AMD EPYC, Intel Xeon).", "optB88-vdW single point on a slab, with a search for lower electronic states, 2 runs (90 to 94 atoms): 33 to 103 s each on 16 vCPUs (AMD EPYC, Intel Xeon).", "RPBE single point on a slab, with a search for lower electronic states, 2 runs (90 to 94 atoms): 44 to 60 s each on 16 vCPUs (AMD EPYC, Intel Xeon).", "rev-vdW-DF2 force constants of an adsorbate by finite differences in the DFT code (94 atoms): 342 s on 16 vCPUs (AMD EPYC)."]}